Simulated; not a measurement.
{"formula": "Yb", "space_group": "Fm-3m", "property": "sound speeds, the Debye temperature, and rough estimates of the thermal conductivity", "method": {"name": "Christoffel's equation for sound, starting from the crystal as relaxed in BEEF-vdW", "program": "VASP 6.6.1", "run_in": "BEEF-vdW", "by_quantity": ["Debye temperature, longitudinal speed of sound, transverse speed of sound: BEEF-vdW, from the elastic constants"], "in_general": "The elastic constants, from strained cells in the ground state's own method, give the speeds and the Debye temperature. Cahill's model gives the conductivity of a glass, and Slack's formula a rough one for the crystal, with no scattering calculated and the anharmonicity guessed from Poisson's ratio. In our test on 51 measured crystals, with r²SCAN's elastic constants, Slack's was typically off by a factor of 2.6, either way. The ground state's own program gives the stresses. Our own scripts fit the elastic constants to them, and apply the published formulas."}, "structure": {"cell": {"a": 5.281}, "sites": [["Yb", "4a", 0, 0, 0]], "relaxed_in": "BEEF-vdW", "starting_structure": "a measured one from the Crystallography Open Database"}, "values": {"longitudinal_sound_speed_of_a_polycrystal_in_km/s": 2.11, "shear_sound_speed_of_a_polycrystal_in_km/s": 1.27, "Debye_mean_of_the_sound_speeds_in_km/s": 1.3, "highest_sound_speed_in_any_direction_in_km/s": 2.59, "lowest_sound_speed_in_any_direction_in_km/s": 0.72, "acoustic_impedance_of_a_polycrystal_in_MRayl": 16.5, "Debye_temperature_from_the_elastic_constants_in_K": 117, "least_lattice_thermal_conductivity_at_300_K_by_Cahill's_model_in_W/(m_K)": 0.23, "lattice_thermal_conductivity_at_300_K_by_Slack's_formula_in_W/(m_K)": null}, "notes_on_the_results": {"notes": ["Sound, from the elastic constants by VASP's BEEF-vdW: in a polycrystal 2.11 km/s lengthwise and 1.27 in shear, from a bulk modulus of 18.0 GPa, a shear modulus of 12.6 GPa and a density of 7.81 g/cm³. Its acoustic impedance is 16.5 MRayl.", "The three waves' speeds in km/s are 1.82, 1.82 and 1.73 along a. Over all directions they range from 0.72 to 2.59.", "Debye temperature: 117 K, from a mean speed of 1.30 km/s, which is over the single crystal's directions and weights the slowest waves most.", "Cahill's model gives 0.23 W/(m K) at 300 K for the conductivity that its lattice would have as a glass, which is roughly the least that it could have.", "In BEEF-vdW it is a metal, whose electrons carry and scatter heat, so Slack's estimate is left out."]}, "run_times": {"this_calculation": ["The learned potential PET-OMat, finite-difference Hessian to precondition DFT's relaxation, 2 runs (1 atom): 1 s each on 4 vCPUs (AMD EPYC).", "VASP, BEEF-vdW relaxation in a fixed cell for the elastic constants, 2 runs (1 atom, 22×22×22 k-mesh, 1 step): 93 s to 4.0 min each on 16 vCPUs.", "Together these used 90 vCPU-minutes."]}}